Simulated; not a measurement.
{"formula": "Hg3(PO4)Cl", "space_group": "P2_13", "property": "effective masses", "method": {"name": "r²SCAN without spin–orbit coupling or phonons, as the bare bands' conductivity masses, averaged over each edge's carriers at 300 K", "program": "The DFT code and BoltzTraP2 26.3.1", "known_error": "We have no test on bands as narrow as its holes', whose masses depend strongly on the functional, and whose real carriers often hop as small polarons, while in our tests the electrons' masses of 12 semiconductors were 8% off HSE06's."}, "notes": ["The distance to the next band is the least at one k-point, among the states within 0.1 eV of the edge.", "Spin–orbit coupling on its heavy atoms can change the masses markedly.", "Coordinates of k are in the reciprocal axes of the conventional cell.", "The remaining notes are on the crystal's structure and ground state.", "The gap in r²SCAN is typically 20 to 30% too narrow, by our tests."], "caution": "Some of these results are doubtful; see the notes after them.", "values": {"electron_mass_mₑ": 1.2, "electron_density_of_states_mass_mₑ": 4.5, "effective_density_of_conduction_states_at_300_K_per_cm3": 2.4e+20, "conduction_bottom_at": "near k = (0.33, 0.33, 0.33)", "distance_to_the_next_conduction_band_eV": 0.0, "hole_mass_mₑ": 5.7, "hole_density_of_states_mass_mₑ": 10, "effective_density_of_valence_states_at_300_K_per_cm3": 8e+20, "valence_top_at": "near k = (0.27, 0, 0)", "distance_to_the_next_valence_band_eV": 0.0}, "structure": {"cell": {"a": 8.348}, "sites": [["Hg", "12b", 0.0506, 0.3966, 0.3524], ["P", "4a", 0.4804, 0.4804, 0.4804], ["O", "4a", 0.375, 0.375, 0.375], ["O", "12b", 0.0942, 0.1212, 0.4107], ["Cl", "4a", 0.734, 0.734, 0.734]], "relaxed_in": "r²SCAN", "starting_structure": "a measured one from the Crystallography Open Database"}, "ground_state": {"method": "r²SCAN", "program": "dft", "energy_above_hull_meV_per_atom": 6, "magnetic_order": "none"}, "notes_on_the_results": {"notes": ["A check of the slopes at some points suggests that the interpolation makes the holes about 7% too light."]}, "run_times": {"this_property": ["r²SCAN single point with band energies, 6 runs (36 atoms, 3×3×3 k-mesh): from 15 s (bands at 11 k-points) to 3.9 min (bands at 320 k-points) on 16 vCPUs (AMD EPYC), summing to 14 min.", "r²SCAN single point with band energies (36 atoms, 3×3×3 k-mesh, bands at 1 k-point): 21 s on 4 vCPUs (AMD EPYC).", "BoltzTraP2, band interpolation and Boltzmann transport (36 atoms, 12 bands, 551 irreducible k-points): 12 s on 4 vCPUs (Intel Xeon).", "Together these used 3.7 vCPU-hours."]}}